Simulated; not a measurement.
{"series": "Capture at the (+2/+1) level of Hf_In in bixbyite In₂O₃, alone and with a neighbouring defect", "what_changes": "the neighbour", "about": "These values are gathered from the members' own records, and the series may have further members that aren't given here. A pair of members is compared in the methods that have both. The methods disagree on it if two put it in opposite orders, each by more than any stated margin, and it's otherwise too close to tell if one is within that margin. Signs are counted likewise. A percentage is null where the mean size is within the margin. Agreement between methods doesn't show that they're right.", "quantities": [{"quantity": "the level above the valence band, in eV", "methods_and_checks": ["DFT, in supercells of 120 to 224 sites, with the screened hybrid HSE06, r²SCAN with 1/ε∞ of exact exchange (DD-r²SCAN), the middle-range hybrid HISS and plain r²SCAN. Each has its own band edges and its own curves, along the line between the two charges' minima. A small v is a vacancy. HSE06's levels passed their lab check, missing 55 measured ones, mostly in Si, Ge and GaN, by 0.13 eV on average (10% of the gap), while HISS's and r²SCAN's failed it. HSE06's differences within a host missed by 0.14 eV, nearly their own mean size, its only three in oxides were about 0.4 eV too shallow, and no gate oxide or silicon nitride was checked."], "members": [{"member": "Hf_In–v_In", "note": "It lies on site 2 of In's 2 kinds (6 O at a mean 2.19 Å in the crystal) and site 2 of In's 2 kinds (6 O at a mean 2.19 Å in the crystal). Its own record has further notes. The search for starts, in HSE06 or r²SCAN, met a state well under its own lowest Hf_In–v_In(+2), at this charge or another, in which the host had rearranged further or another defect had formed. That state wasn't taken as a start.", "HSE06": 0.5, "HISS": 1.07}, {"member": "Hf_In–v_O", "note": "It lies on site 2 of In's 2 kinds (6 O at a mean 2.19 Å in the crystal). Its own record has further notes.", "HSE06": 2.37, "DD-r²SCAN": 2.92, "HISS": 3.0, "r²SCAN": 1.61}, {"member": "Hf_In–O_i", "note": "It lies on site 2 of In's 2 kinds (6 O at a mean 2.19 Å in the crystal). Its own record has further notes. It's outside the gap in r²SCAN.", "HSE06": 0.3, "DD-r²SCAN": 0.72, "HISS": 0.69, "r²SCAN": -0.32}]}, {"quantity": "the mean of the two charges' relaxation energies, in eV", "methods_and_checks": ["DFT, in supercells of 120 to 224 sites, with the screened hybrid HSE06, r²SCAN with 1/ε∞ of exact exchange (DD-r²SCAN), the middle-range hybrid HISS and plain r²SCAN. Each has its own band edges and its own curves, along the line between the two charges' minima. A small v is a vacancy. These missed their lab check: 20 in HSE06, mostly in GaN, were too large by 0.17 eV on average (53% of their mean), as an offset and not a factor, though changes within a host were good to 28%."], "members": [{"member": "Hf_In–v_In", "note": "It lies on site 2 of In's 2 kinds (6 O at a mean 2.19 Å in the crystal) and site 2 of In's 2 kinds (6 O at a mean 2.19 Å in the crystal). Its own record has further notes.", "HSE06": 0.99, "DD-r²SCAN": 1.13, "HISS": 1.23}, {"member": "Hf_In–v_O", "note": "It lies on site 2 of In's 2 kinds (6 O at a mean 2.19 Å in the crystal). Its own record has further notes. HSE06's, DD-r²SCAN's, HISS's and r²SCAN's rest on an extended curve.", "DD-r²SCAN": 0.72, "HISS": 0.83}, {"member": "Hf_In–O_i", "note": "It lies on site 2 of In's 2 kinds (6 O at a mean 2.19 Å in the crystal). Its own record has further notes. HSE06's, DD-r²SCAN's, HISS's and r²SCAN's rest on an extended curve.", "HSE06": 1.26, "DD-r²SCAN": 1.38, "HISS": 1.53}]}, {"quantity": "the classical barrier to capturing an electron, in eV, where the level is in the gap and the curves give one under 2.5", "methods_and_checks": ["DFT, in supercells of 120 to 224 sites, with the screened hybrid HSE06, r²SCAN with 1/ε∞ of exact exchange (DD-r²SCAN), the middle-range hybrid HISS and plain r²SCAN. Each has its own band edges and its own curves, along the line between the two charges' minima. A small v is a vacancy. These missed their lab check: half of 16 in HSE06 were 0.12 to 2.3 eV where the measured activation energy is under 0.09, so a high one doesn't show that the real capture is slow."], "members": [{"member": "Hf_In–v_In", "note": "It lies on site 2 of In's 2 kinds (6 O at a mean 2.19 Å in the crystal) and site 2 of In's 2 kinds (6 O at a mean 2.19 Å in the crystal). Its own record has further notes. HSE06's rests on an extended curve."}, {"member": "Hf_In–v_O", "note": "It lies on site 2 of In's 2 kinds (6 O at a mean 2.19 Å in the crystal). Its own record has further notes. HSE06's, DD-r²SCAN's, HISS's and r²SCAN's rest on an extended curve.", "HSE06": 0.05, "DD-r²SCAN": 0.0, "HISS": 0.01, "r²SCAN": 0.08}, {"member": "Hf_In–O_i", "note": "It lies on site 2 of In's 2 kinds (6 O at a mean 2.19 Å in the crystal). Its own record has further notes."}]}, {"quantity": "the classical barrier to capturing a hole, in eV, where the level is in the gap and the curves give one under 2.5", "methods_and_checks": ["DFT, in supercells of 120 to 224 sites, with the screened hybrid HSE06, r²SCAN with 1/ε∞ of exact exchange (DD-r²SCAN), the middle-range hybrid HISS and plain r²SCAN. Each has its own band edges and its own curves, along the line between the two charges' minima. A small v is a vacancy. These missed their lab check: half of 16 in HSE06 were 0.12 to 2.3 eV where the measured activation energy is under 0.09, so a high one doesn't show that the real capture is slow."], "members": [{"member": "Hf_In–v_In", "note": "It lies on site 2 of In's 2 kinds (6 O at a mean 2.19 Å in the crystal) and site 2 of In's 2 kinds (6 O at a mean 2.19 Å in the crystal). Its own record has further notes. HSE06's rests on an extended curve.", "HSE06": 0.06, "DD-r²SCAN": 0.0, "HISS": 0.0}, {"member": "Hf_In–v_O", "note": "It lies on site 2 of In's 2 kinds (6 O at a mean 2.19 Å in the crystal). Its own record has further notes."}, {"member": "Hf_In–O_i", "note": "It lies on site 2 of In's 2 kinds (6 O at a mean 2.19 Å in the crystal). Its own record has further notes. DD-r²SCAN's rests on an extended curve.", "DD-r²SCAN": 0.07}]}]}